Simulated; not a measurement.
{"formula": "NaZnHP2O7", "space_group": "P-1", "property": "lattice thermal conductivity", "of": {"temperature_K": 600}, "method": {"name": "the phonons' Boltzmann equation with three-phonon, four-phonon and isotope scattering, and wave-like tunnelling between branches, on forces from r²SCAN", "program": "The DFT code, phono3py 4.13 and FourPhonon 1.3, with our own scripts for the force constants", "known_error": "In our tests near 300 K, some in PBEsol, crystals that were too anharmonic for this method or had imaginary modes came out at 0.3 to 4 times the measured value."}, "notes": ["An element's sites are numbered in the order in which the structure lists them.", "Wavevectors q are in the reciprocal axes of the conventional cell.", "The remaining notes are on the crystal's structure and ground state.", "The gap in r²SCAN is typically 20 to 30% too narrow, by our tests."], "caution": "Some of these results are doubtful; see the notes after them.", "structure": {"cell": {"a": 6.483, "b": 6.523, "c": 6.687, "alpha": 66.48, "beta": 83.99, "gamma": 87.51}, "sites": [["Na", "2i", 0.159, 0.3118, 0.239], ["Zn", "2i", 0.3528, 0.7177, 0.3769], ["H", "2i", 0.2143, 0.5772, 0.7972], ["P", "2i", 0.1412, 0.2615, 0.7196], ["P", "2i", 0.3784, 0.8352, 0.8647], ["O", "2i", 0.0372, 0.7648, 0.3968], ["O", "2i", 0.0903, 0.3829, 0.8708], ["O", "2i", 0.2094, 0.0149, 0.8777], ["O", "2i", 0.2943, 0.7292, 0.7162], ["O", "2i", 0.3303, 0.3648, 0.554], ["O", "2i", 0.3823, 0.6626, 0.0948], ["O", "2i", 0.4207, 0.048, 0.2477]], "relaxed_in": "r²SCAN", "starting_structure": "a measured one from the Crystallography Open Database"}, "values": {"conductivity_W_per_m_K": null}, "ground_state": {"method": "r²SCAN", "program": "dft", "energy_above_hull_meV_per_atom": 0, "magnetic_order": "none"}, "notes_on_the_results": {"notes": ["The conductivity isn't settled, since at 600 K the calculated widths of its phonons are on average 10.4% of their frequencies, and we trust this perturbation theory only up to 8%. Without four-phonon scattering, whose calculated rates are unsure once they are so high, the mean width would be 6.0%. The fitted force constants give no imaginary phonon.", "The solution itself came to 1.30 W/(m K), as a mean over directions. That and the figures below may be far off, and count as no values. In our tests, crystals that were too anharmonic mostly came out at 0.4 to 0.9 times their measured conductivities, but CuI at 4 times. The force constants were fitted to the forces in 142 randomly displaced supercells, with Born charges found by perturbation theory with r²SCAN.", "By direction, the solution came to 1.24 W/(m K) along a, 1.57 along b and 1.09 along c, and its principal values are 1.05, 1.24 and 1.62. The lowest lies 21° from c.", "The heat capacity is 3.20 MJ/(m³ K). In displacements as large as classical thermal motion's, the cubic forces are 19% of the harmonic ones. The strongest bonds set that figure, which says little of a loosely held atom. Over all the modes, most of which carry little heat, the phonons' widths are on average 10.4% of their frequencies, and would be 6.0% without four-phonon scattering. Four-phonon collisions make 27% of the scattering of those that carry the heat.", "Half of the heat is carried by phonons below 59 cm⁻¹, and nine tenths below 532, in a spectrum that reaches 2324 and whose widest gap runs from 1412 to 2202. Half is carried by free paths of over 4.1 nm, in modes that hold 0.49% of the heat capacity. Half is carried by phonons that are faster than 3.0 km/s, and half by those that live longer than 1.3 ps. These medians follow whichever modes still carry the heat, so more scattering can raise them.", "By frequency, in steps of 100 cm⁻¹ from zero, the shares of the heat are 69, 12, 5, 2, 1, 5, 0, 0, 0 and 2%, with 4% above 1000. By branch, counted from the lowest at each wavevector, the first 6 carry 23, 29, 15, 1, 1 and 1%, and the other 66 together 30%.", "These are the 8 modes with the largest shares of the heat on this mesh of 245 wavevectors, each with its number of equivalent wavevectors, its frequency, speed and lifetime, and their joint share: branch 1 at q = (1/7, 0, 0), ×2, 22 cm⁻¹, 3.0 km/s, 15 ps, 5.0%; branch 3 at q = (0, 1/7, 0), ×2, 43 cm⁻¹, 5.1 km/s, 3.3 ps, 3.4%; branch 2 at q = (0, 1/7, 0), ×2, 29 cm⁻¹, 3.9 km/s, 5.2 ps, 3.2%; branch 2 at q = (0, 0, 1/5), ×2, 36 cm⁻¹, 3.2 km/s, 6.1 ps, 3.2%; branch 2 at q = (1/7, 0, 0), ×2, 28 cm⁻¹, 3.7 km/s, 5.1 ps, 2.6%; branch 3 at q = (1/7, 0, 0), ×2, 43 cm⁻¹, 5.6 km/s, 2.3 ps, 2.6%; branch 1 at q = (0, 1/7, 1/5), ×2, 34 cm⁻¹, 3.1 km/s, 4.5 ps, 2.2%; branch 2 at q = (1/7, 1/7, 0), ×2, 35 cm⁻¹, 3.3 km/s, 5.4 ps, 2.0%. The modes nearest Γ also stand for the longer waves that the mesh misses, so their shares, and those of the lowest frequencies, depend on the mesh. The four-phonon rates are sampled at random, so the lifetime and share of a mode that is scattered mostly that way can be far off.", "It would be 19% higher without four-phonon scattering, the same with one isotope of each element, and the same by relaxation times. Tunnelling between modes gives 59% of it, or 0.77 W/(m K), which is left out of the shares of the heat above. Our own correction for the longest sound waves, which phono3py's mesh samples poorly, gives 7% of the conductivity. In grains of 100 nm, whose walls scatter every phonon, it is 1.26 W/(m K), or 97% as much. That includes 0.77 W/(m K) of tunnelling, which was calculated again with the walls' scattering added to the modes' widths. Of the heat in those grains, tunnelling aside, half is carried below 61 cm⁻¹ and nine tenths below 543, and the lowest three branches carry 64%. With tunnelling, the conductivity within such a grain is 1.18 W/(m K) along a, 1.54 along b and 1.06 along c. Tunnelling isn't calculated again for the mean values without four-phonon scattering and with one isotope of each element, but is held at 0.77 W/(m K).", "By the fitted force constants, the lowest optical mode at Γ is 85 cm⁻¹, with 84% of its kinetic energy on Na and 11% on Zn; and the lowest mode of the waves that double the cell, at q = (0, 0, 1/2), is 52 cm⁻¹, with 45% of its kinetic energy on O (12% on O4 and 12% on O3), 21% on P (14% on P2), 19% on Zn and 14% on Na. A mode can be low because its atoms are heavy, so these shares needn't show which atom is held most loosely.", "At 600 K its phonons are strongly damped. Heat then also shifts their frequencies, which is left out, and can change the value by a third or more. Hydrogen's zero-point motion is large, and its effect on the force constants is left out. In our test, r²SCAN gave LiH 1.5 times its measured conductivity, and NaH 3 times a pressed pellet's.", "A separate calculation of its harmonic spectrum, by frozen waves, found no imaginary mode at its own wavevectors."]}, "run_times": {"this_property": ["Drawing of randomly displaced supercells: 4 s on 4 vCPUs (AMD EPYC).", "r²SCAN single point, 112 runs: from 5 s (96 atoms, 4 k-points) to 20 s (120 atoms, 2×2×2 k-mesh) on 16 vCPUs, summing to 18 min.", "r²SCAN single point, 34 runs: from 9 s to 17 s (both of those: 72 atoms, 4 k-points) on 4 vCPUs, summing to 7.2 min.", "r²SCAN DFPT permittivity and Born charges with their ground state (24 atoms, 48 k-points, further k-points of its own for the field's response): 25 s on 16 vCPUs (AMD EPYC).", "phono3py and FourPhonon, phonon Boltzmann transport with three-phonon scattering and randomly sampled four-phonon processes, after a fit of force constants to given forces (24 atoms, 245 three-phonon q-points): 39 min on 16 vCPUs (Intel Xeon).", "Together these used 16 vCPU-hours."]}}